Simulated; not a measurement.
{"formula": "Ca5Sn2As6", "space_group": "Pbam", "property": "Mössbauer parameters", "of": {"nucleus": "119Sn"}, "method": {"name": "r²SCAN+rVV10", "program": "dft", "known_error": "In our tests its isomer shifts missed 27 measured ones by 0.12 mm/s on average, and its splittings were typically a quarter off, and too large for tin(II)."}, "notes": ["The parameters are for atoms at rest. Velocities are for the γ ray of 23.87 keV. The splitting has the sign of eQVzz, for the excited level's tabulated quadrupole moment Q of −132 mb (Stone, IAEA, INDC(NDS)-0833, 2021).", "The isomer shift is against CaSnO₃ or SnO₂, from the density at the nucleus by a straight line that is fitted to the measured shifts of 27 sites. How well it ranks similar crystals hasn't been tested.", "Spin–orbit coupling is left out, which can move the gradients at and beside Sn. In our tests it moved some heavy elements' by next to nothing, and Bi's in Bi₂Se₃ by over half."], "caution": "The crystal's structure or ground state is in some doubt; see the notes after the results.", "structure": {"cell": {"a": 11.806, "b": 13.577, "c": 4.124}, "sites": [["Ca", "2a", 0, 0, 0], ["Ca", "4g", 0.1234, 0.2396, 0], ["Ca", "4g", 0.128, 0.5656, 0], ["Sn", "4h", 0.2141, 0.8927, 0.5], ["As", "4g", 0.1259, 0.7982, 0], ["As", "4h", 0.0674, 0.3877, 0.5], ["As", "4h", 0.1693, 0.0808, 0.5]], "relaxed_in": "r²SCAN+rVV10", "starting_structure": "a calculated one from the Materials Project"}, "values": {"sites": {"Sn": {"isomer_shift_mm_per_s": 1.65, "quadrupole_splitting_mm_per_s": 0.23, "Vzz_1e21_V_per_m2": -2.55, "asymmetry": 0.74, "Vzz_axis": "at 32° to its shortest bond (to As)"}}}, "ground_state": {"method": "r²SCAN+rVV10", "program": "dft", "energy_above_hull_meV_per_atom": 0, "magnetic_order": "none"}, "notes_on_the_results": {"notes": ["By Löwdin's projections, Sn's valence shell holds 1.24 s and 2.37 p electrons, of which the p orbital along the axis of Vzz holds 0.80 electrons, and the two across it 0.78 each on average. These counts move charge from anions to cations, so they compare only between sites with like neighbours, and to about 0.03 electron. In our tests an imbalance of under 0.2 electron followed the gradient poorly. In a few test crystals an s electron was worth about +3.6 mm/s of shift, and a p electron −0.4.", "The remaining notes are on the crystal's structure and ground state.", "At its size, the gap in r²SCAN+rVV10 is typically 20 to 40% too narrow, by our tests, and can be under half the real one."]}, "run_times": {"this_property": ["r²SCAN+rVV10 single point with electric field gradients (26 atoms, 72 k-points): 21 s on 16 vCPUs (AMD EPYC).", "r²SCAN+rVV10 single point (26 atoms, 72 k-points): 19 s on 16 vCPUs (AMD EPYC).", "Together these used 11 vCPU-minutes."]}}